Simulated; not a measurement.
{"formula": "La4NiAl3O12", "space_group": "I4/mmm", "property": "Bader charges", "method": {"name": "r²SCAN+U (U = 2.4 eV on Ni), with Bader's analysis of the density", "program": "our DFT code", "known_error": "In our tests on over 100 crystals, our DFT code's and VASP's mean charges of an element differed by 0.01 e in the median, and by about 0.3 e at most, in perchlorates, where our DFT code's match a calculation with all the electrons."}, "notes": ["Sites are numbered by element in the order of the structure's list, and are given only where an element's atoms differ by 0.05 e or more.", "A Bader charge is not an oxidation state: in a salt it's usually smaller, and in an alloy it also counts how the atoms share the space.", "Our own script averages the atoms' charges, and gives any maximum of the density on a bond between two like atoms of a non-metal or metalloid to those atoms.", "The remaining notes are on the crystal's structure and ground state.", "In our tests on oxides, the gap in r²SCAN with a U missed measured ones by 0.5 eV on average, and was about as often too wide as too narrow.", "r²SCAN+U can choose the wrong magnetic order, or give one to a crystal that really has none.", "With a U, an order of the d orbitals can distort a crystal far more than it really does."], "caution": "The crystal's structure or ground state is in some doubt; see the notes after the results.", "values": {"mean_charges_e": {"La": 2.16, "Ni": 1.5, "Al": 2.59, "O": -1.49}, "charges_of_unlike_sites_e": {"O1": -1.58, "O2": -1.36, "O3": -1.44, "O4": -1.57}, "mean_basin_volumes_Å3": {"La": 16.7, "Ni": 6.8, "Al": 3.0, "O": 11.4}}, "structure": {"cell": {"a": 7.637, "c": 7.517}, "sites": [["La", "8f", 0.25, 0.25, 0.25], ["Ni", "2a", 0, 0, 0], ["Al", "2b", 0, 0, 0.5], ["Al", "4c", 0, 0.5, 0], ["O", "4d", 0, 0.5, 0.25], ["O", "4e", 0, 0, 0.2464], ["O", "8i", 0.2571, 0, 0], ["O", "8j", 0.253, 0.5, 0]], "relaxed_in": "r²SCAN+U (U = 2.4 eV on Ni)", "starting_structure": "a calculated one from the Alexandria database"}, "ground_state": {"method": "r²SCAN+U", "program": "our DFT code", "energy_above_hull_meV_per_atom": 34, "magnetic_order": "antiferromagnetic", "kind_of_order_is_decided_in_this_method": false}, "notes_on_the_results": {"notes": ["The remaining notes are on the crystal's structure and ground state.", "The crystal's relaxation began in space group Im-3m with 20 atoms in the primitive cell, and didn't keep that symmetry.", "The magnetic order is undecided, since the lowest states are too close to rank with confidence."]}, "run_times": {"this_property": ["Our DFT code, r²SCAN+U single point with Bader charges (40 atoms, 96 k-points, spin-polarised): 29 s on 16 vCPUs (AMD EPYC)."]}}